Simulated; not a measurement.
{"formula": "BaBiAlS4", "space_group": "P2_1/m", "property": "effective masses", "method": {"name": "r²SCAN+rVV10 without spin–orbit coupling or phonons, as the bare bands' conductivity masses, averaged over each edge's carriers at 300 K", "program": "The DFT code and BoltzTraP2 26.3.1", "known_error": "Without spin–orbit coupling, masses in compounds of Tl, Pb, Bi, Po or At can be far off, and in our tests on two lead chalcogenides were about four times the measured ones or more."}, "notes": ["A carrier's mass is the harmonic mean over directions.", "The distance to the next band is the least at one k-point, among the states within 0.1 eV of the edge.", "Spin–orbit coupling on its heavy atoms can change the masses markedly.", "Coordinates of k are in the reciprocal axes of the conventional cell.", "The remaining notes are on the crystal's structure and ground state.", "Without spin–orbit coupling, the gap in r²SCAN+rVV10 of a compound of Pb, Bi or Po can be far wider than the real one, as it is in PbTe and Bi₂Te₃.", "With spin–orbit coupling a gap in r²SCAN+rVV10 is usually too narrow, so it needn't be nearer the real one than the gap without."], "caution": "Some of these results are doubtful; see the notes after them.", "values": {"electron_mass_mₑ": 0.86, "electron_masses_by_direction_mₑ": {"along b": 0.47, "at 18° from the normal to the ab plane": 1.3, "at 18° from a": 1.6}, "electron_density_of_states_mass_mₑ": 1.5, "effective_density_of_conduction_states_at_300_K_per_cm3": 4.8e+19, "conduction_bottom_at": "near k = (0.02, 0.34, 0.48)", "distance_to_the_next_conduction_band_eV": 0.28, "hole_mass_mₑ": 1.2, "hole_masses_by_direction_mₑ": {"along b": 0.52, "at 19° from the normal to the ab plane": 2.8, "at 19° from a": 8.2}, "hole_density_of_states_mass_mₑ": 2.8, "effective_density_of_valence_states_at_300_K_per_cm3": 1.2e+20, "valence_top_at": "Γ", "distance_to_the_next_valence_band_eV": 0.13}, "structure": {"cell": {"a": 6.646, "b": 6.741, "c": 8.441, "beta": 108.15}, "sites": [["Ba", "2e", 0.2356, 0.25, 0.4417], ["Bi", "2e", 0.2744, 0.25, 0.9698], ["Al", "2e", 0.7321, 0.25, 0.8178], ["S", "2e", 0.9217, 0.25, 0.644], ["S", "2e", 0.9395, 0.25, 0.0824], ["S", "4f", 0.4943, 0.0055, 0.2277]], "relaxed_in": "r²SCAN+rVV10", "starting_structure": "a calculated one from the Alexandria database"}, "ground_state": {"method": "r²SCAN+rVV10", "program": "dft", "energy_above_hull_meV_per_atom": 58, "magnetic_order": "none"}, "notes_on_the_results": {"notes": ["HSE06 puts the valence top at zone-boundary point k = (0.5, 0, −0.5), so the holes' masses may differ from these."]}, "run_times": {"this_property": ["r²SCAN+rVV10 single point with band energies, 6 runs (14 atoms, 24 k-points): from 10 s (bands at 48 k-points) to 27 s (bands at 320 k-points) on 16 vCPUs (AMD EPYC), summing to 1.7 min.", "r²SCAN+rVV10 single point with band energies (14 atoms, 24 k-points, bands at 1 k-point): 8 s on 4 vCPUs (AMD EPYC).", "BoltzTraP2, band interpolation and Boltzmann transport (14 atoms, 5 bands, 790 irreducible k-points): 30 s on 4 vCPUs (AMD EPYC).", "Together these used 30 vCPU-minutes."]}}